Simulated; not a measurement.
{"formula": "ScHfFeCo", "space_group": "F-43m", "property": "relaxed structure and formation energy", "method": {"name": "r²SCAN", "program": "dft", "known_error": "On magnetic metals in our tests, it missed measured formation enthalpies by 0.08 eV per atom and volumes by 2% on average. Its competing phases and elements may have used any of our builds. Put on one zero, their energies agreed within 0.13 meV per atom in nine of ten, but about one magnetic run in fifty ended in another state."}, "notes": ["A learned potential took the relaxation's first steps, and DFT finished it. No distortion of lower symmetry was looked for, except any that an order of spins or orbitals brings, so the crystal may be unstable against one.", "The values with spin–orbit coupling rest on a further run, with no atom moved and the spins started along c. All the others leave it out.", "The hull is built from a list of measured and predicted phases of these elements, in the same method. Most of those were relaxed by a learned potential and then loosely by DFT, which in a few left the potential's cell as it was.", "In our tests the cohesive energies of 22 transition metals missed by 0.4 eV per atom on average, and a compound carries its elements' errors in proportion.", "The states at the Fermi level are averaged over about 0.1 eV.", "Our list of phases has no other structure of this formula, so none was compared.", "r²SCAN puts the magnetic metals Cr, Fe and Co too low in energy beside many of their compounds, so one that has been made can seem unstable, most of all where that element is among its competing phases. In our tests, the formation energies of CoSb, Co₂P, Zr₂Co, HfCo₂, FeGe, FeSi and Cr₃Si lay about 0.1 to 0.2 eV per atom above measured ones, but those of Pt's alloys with Cr or Fe (CrPt₃, FePt, FePt₃ and Fe₃Pt) lay about as far below.", "r²SCAN can give a metal moments that are too large, or that the real one lacks, and can choose the wrong order."], "caution": "Some of these results are doubtful; see the notes after them.", "values": {"formation_energy_eV_per_atom": -0.189, "energy_above_hull_meV_per_atom": 101, "cohesive_energy_eV_per_atom": 5.13, "band_gap_eV": 0.0, "states_at_fermi_level_per_eV_per_atom": 0.29, "unenhanced_sommerfeld_coefficient_mJ_per_K2_per_mol_of_atoms": 0.69, "density_g_per_cm3": 9.12, "volume_Å3_per_atom": 15.4, "magnetic_order": "antiferromagnetic", "kind_of_order_is_decided_in_this_method": true, "net_moment_μB_per_formula_unit": 0.0, "formation_energy_with_spin_orbit_eV_per_atom": -0.195, "band_gap_with_spin_orbit_eV": 0.0, "states_at_fermi_level_with_spin_orbit_per_eV_per_atom": 0.29, "dimensions_of_bonding": 3, "is_polar": false, "nearest_neighbours_Å": {"Hf–Fe": 2.71, "Sc–Co": 2.71, "Sc–Fe": 2.71}, "neighbours": {"Sc": "4 Fe at 2.71 Å, 4 Co at 2.71 Å and 6 Hf at 3.13 Å", "Hf": "4 Fe at 2.71 Å, 4 Co at 2.71 Å and 6 Sc at 3.13 Å", "Fe": "4 Sc at 2.71 Å, 4 Hf at 2.71 Å and 6 Co at 3.13 Å", "Co": "4 Sc at 2.71 Å, 4 Hf at 2.71 Å and 6 Fe at 3.13 Å"}, "lowest_mixture_of_other_formulas": [{"formula": "ScHfCo2", "space_group": "P4/mmm", "share_of_atoms": 0.5, "formation_energy_eV_per_atom": -0.387, "structure_is_from": "Alexandria"}, {"formula": "HfFe2", "space_group": "Fd-3m", "share_of_atoms": 0.375, "formation_energy_eV_per_atom": -0.256, "structure_is_from": "the Materials Project"}, {"formula": "Sc", "share_of_atoms": 0.125}], "energy_above_that_mixture_meV_per_atom": 101}, "structure": {"cell": {"a": 6.27}, "sites": [["Sc", "4a", 0, 0, 0], ["Hf", "4b", 0.5, 0.5, 0.5], ["Fe", "4c", 0.25, 0.25, 0.25], ["Co", "4d", 0.75, 0.75, 0.75]], "relaxed_in": "r²SCAN", "before_relaxation": {"source": "a calculated one from the Alexandria database", "space_group": "F-43m", "cell": {"a": 6.249}, "sites": [["Sc", "4a", 0, 0, 0], ["Hf", "4b", 0.5, 0.5, 0.5], ["Fe", "4c", 0.25, 0.25, 0.25], ["Co", "4d", 0.75, 0.75, 0.75]]}}, "notes_on_the_results": {"notes": ["The formation energy is relative to hcp Sc (ferromagnetic in r²SCAN, unlike the real metal; the moments lower that metal by about 40 meV per Sc atom), hcp Hf, ferromagnetic bcc Fe and ferromagnetic fcc Co (lower in r²SCAN than its usual form).", "In its magnetic order, a distortion strains the crystal by up to 1.1%, which is averaged out in the structure that is given.", "Its electrons could fill whole bands, but these overlap the next by at least 0.98 eV."]}, "run_times": {"relaxation_and_ground_state": ["The learned potential PET-OMat, first guess at the structure, which DFT may not use (4 atoms): 9 s on 4 vCPUs (Intel Xeon).", "r²SCAN single point, 17 runs: from 8 s (4 atoms, 5×5×5 k-mesh, spin-polarised) to 2.1 min (16 atoms, 256 k-points, spin-polarised, light settings) on 4 vCPUs (Intel Xeon), summing to 13 min.", "r²SCAN single point (16 atoms, 256 k-points, spin-polarised, light settings): 28 s on 16 vCPUs (AMD EPYC).", "r²SCAN relaxation, 3 runs (4 atoms, spin-polarised): from 18 s to 28 s (both of those: 9×9×9 k-mesh, 5 steps) on 4 vCPUs (Intel Xeon), summing to 71 s.", "r²SCAN relaxation, 6 runs (spin-polarised): from 13 s (4 atoms, 15×15×15 k-mesh, 4 steps) to 46 s (8 atoms, 720 k-points, 4 steps) on 16 vCPUs, summing to 2.9 min.", "r²SCAN single point, 3 runs (spin-polarised, light settings): from 27 s (4 atoms, 9×9×9 k-mesh) to 5.0 min (8 atoms, 512 k-points) on 4 vCPUs (Intel Xeon), summing to 6.0 min.", "r²SCAN single point with band energies (8 atoms, 720 k-points, bands at 186 k-points, spin-polarised): 55 s on 16 vCPUs (Intel Xeon).", "r²SCAN single point with density of states (8 atoms, 245 k-points, 1,960-point k-mesh for the density of states, spin-polarised): 33 s on 16 vCPUs (Intel Xeon).", "r²SCAN+SOC single point with density of states (8 atoms, 245 k-points, 1,960-point k-mesh for the density of states): 63 s on 16 vCPUs (Intel Xeon).", "Together these used 2.9 vCPU-hours."]}}